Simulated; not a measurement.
{"formula": "Mg2PtGe", "space_group": "P6_3/mmc", "property": "Bader charges", "method": {"name": "r²SCAN, with Bader's analysis of the density", "program": "our DFT code", "known_error": "In our tests on over 100 crystals, our DFT code's and VASP's mean charges of an element differed by 0.01 e in the median, and by about 0.3 e at most, in perchlorates, where our DFT code's match a calculation with all the electrons."}, "notes": ["A Bader charge is not an oxidation state: in a salt it's usually smaller, and in an alloy it also counts how the atoms share the space.", "Our own script averages the atoms' charges, and gives any maximum of the density on a bond between two like atoms of a non-metal or metalloid to those atoms.", "Electrons between the atoms, as in an electride, count as an atom's unless the density has a maximum there.", "The values leave out spin–orbit coupling."], "values": {"mean_charges_e": {"Mg": 1.57, "Pt": -2.8, "Ge": -0.33}, "mean_basin_volumes_Å3": {"Mg": 6.3, "Pt": 35.7, "Ge": 22.1}}, "structure": {"cell": {"a": 4.383, "c": 8.468}, "sites": [["Mg", "4f", "1/3", "2/3", 0.5832], ["Pt", "2c", "1/3", "2/3", 0.25], ["Ge", "2b", 0, 0, 0.25]], "relaxed_in": "r²SCAN", "starting_structure": "a calculated one, made by putting other elements into a structure from the Materials Project or the Crystallography Open Database and relaxing it with the learned potential PET-OMat"}, "ground_state": {"method": "r²SCAN", "program": "our DFT code", "energy_above_hull_meV_per_atom": 11, "magnetic_order": "none"}, "run_times": {"this_property": ["Our DFT code, r²SCAN single point with Bader charges (8 atoms, 726 k-points): 15 s on 4 vCPUs (AMD EPYC)."]}}